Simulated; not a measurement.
{"molecule": "TiCl2Br", "what": "How bromodichlorotitanium ionises, takes up an electron and breaks into ions, in the gas", "formula": "BrCl2Ti", "about": "Each species is calculated as one molecule in vacuum, in its lowest form found. Molecules are chosen to fill series, and some have never been made.", "series": ["The ions of MCl2Br, in the gas", "The ions of TiCl2X, in the gas", "The ions of TiClₙBr, in the gas", "The ions of TiCl₃₋ₙBrₙ, in the gas", "The ions of TiCl2Brₙ, in the gas", "Ions by the loss of Cl from MCl2Br, in the gas", "Ions by the loss of Cl from TiCl2X, in the gas", "Ions by the loss of Cl from TiClₙBr, in the gas", "Ions by the loss of Cl from TiCl₃₋ₙBrₙ, in the gas", "Ions by the loss of Cl from TiCl2Brₙ, in the gas", "Ions by the loss of Br from MCl2Br, in the gas", "Ions by the loss of X from TiCl2X, in the gas", "Ions by the loss of Br from TiClₙBr, in the gas", "Ions by the loss of Br from TiCl₃₋ₙBrₙ, in the gas"], "method": {"program": "PySCF 2.15.1, with density fitting. Our own code converges most of its orbitals, by direct minimisation, moves the atoms, and does some of its sums in a faster order.", "structures": "Relaxed in ωB97X-D3(BJ) and def2-TZVP (def2-SVP on C and H past 12 atoms), with core potentials beyond Kr, and with diffuse s and p functions for an anion. Differences of its forces gave the harmonic vibrations. Hirshfeld's charges and spins rest on spherical, spin-restricted Hartree–Fock atoms in their ground configurations, with fractional fillings.", "search": "A neutral's shapes, conformers and spins were searched with the learned potential OrbMol-v2, and then with DFT. Each ion was relaxed in its likely spins, first in def2-SVP, from the neutral's structure, from forms that the potential proposed and, with up to 8 atoms, from stretched and bent ones. It's the lowest form that any start reached, even if its bonds changed. Other isomers weren't searched for, and may lie lower.", "energies": "Differences of single points on those structures, with all electrons and scalar relativity (X2C), in x2c-TZVPPall with diffuse s, p and d functions (on H, x2c-TZVPall with a diffuse s). Each electronic state is the lowest found in ωB97X-D3(BJ), and the other methods start from it. Open shells are unrestricted, and so is a singlet where that was found to lower it. The main method is ωB97M-V, whose VV10 term is added after convergence, and B2GP-PLYP is a double hybrid. Each species has the spin that is lowest in ωB97M-V, unless all three other functionals put another lower. PBE0, and r²SCAN more so, tend to spread a hole or an extra electron too widely, which makes such ions too stable. An anion counts only if it holds its electron, in ωB97M-V and at its own structure, since the energy of one that doesn't depends on the basis.", "CCSD(T)": "On BHandHLYP's determinant of the same state, in x2c-QZVPPall with diffuse s to f functions (on H, x2c-TZVPPall with diffuse s and p). The empty orbitals are cut to the natural ones with fillings over about 10⁻⁴, and MP2 adds the rest. The valence is correlated, with the outer core of groups 1 to 12 and the filled d shell of groups 13 and 14. It isn't extrapolated to a complete basis.", "shared_terms": "Every method's value includes the same spin–orbit shift, from two-component X2C with Boettger's screening, in a split-valence basis, with 30% exact and 70% non-collinear Slater exchange, whose spin part is scaled where a transition metal's spin would otherwise change. In tests that scaling itself lowered a state by up to 0.14 eV (2% of an ionisation energy), and which states had it isn't recorded. The shift can also miss much of a degenerate level's lowering, which matters most in small radicals of heavy metals. Adiabatic values and thresholds are for 0 K, with the same unscaled zero-point energies. Vertical ones have none. An affinity is positive where the anion lies below the neutral.", "neutrals_whose_search_was_refined_in_PBE0-D3(BJ)_in_dft": ["TiCl2Br", "TiCl2"]}, "checks_against_measurements": ["On 24 measured vertical ionisation energies of transition metals' compounds (d⁰ and d¹⁰ halides and oxides, metallocenes and two carbonyls), ωB97M-V is off by a mean of 0.22 eV (2.3%), which passes the limit of 5% that was set beforehand, as do its trends. Its mean signed error is -0.7%, and its largest is 0.64 eV. Its differences between related molecules are 32% off, and 27 of the 30 that are clearly not zero have the right sign. The other methods' mean errors are PBE0-D3(BJ) 3.5% on 24, r²SCAN-D4 4.2% on 24, B2GP-PLYP-D3(BJ) 4.2% on 24, CCSD(T) 1.6% on 16.", "On 23 measured adiabatic ionisation energies of transition metals' compounds (small oxides, carbonyls, Cp compounds and three monofluorides), ωB97M-V is off by a mean of 0.22 eV (2.9%), which passes the limit of 5% that was set beforehand, as do its trends. It had no case like this one, so this counts as unchecked.", "On 36 measured adiabatic electron affinities of transition metals' compounds (mostly oxides and carbonyls, with only two halides), ωB97M-V is off by a mean of 0.20 eV (9.8%), which passes the limit of 12% that was set beforehand, as do its trends. It had no case like this one, so this counts as unchecked.", "On 14 measured vertical detachment energies (two thirds of them of metal halides' closed-shell anions), ωB97M-V is off by a mean of 0.13 eV (2.7%), but that is too few to judge. It gave no value for 1 more. Its mean signed error is -2.0%, and its largest is 0.22 eV. Its differences between related molecules are 17% off, and 5 of the 5 that are clearly not zero have the right sign. The other methods' mean errors are PBE0-D3(BJ) 11.1% on 14, r²SCAN-D4 15.0% on 14, B2GP-PLYP-D3(BJ) 5.4% on 14, CCSD(T) 1.2% on 14.", "On 16 measured thresholds of dissociative ionisation (of halomethanes, three hydrides and three carbonyls), ωB97M-V is off by a mean of 0.25 eV (2.1%), which passes the limit of 3% that was set beforehand, as do its trends. It had no case like this one, so this counts as unchecked.", "Vertical affinities and the other thresholds have no check of their own."], "check_of_the_search": "120 of these molecules, of up to 25 atoms, were drawn at random and calculated again from other starts, with twice the search. Of 63 main-group ones, 59 kept their ionisation energies and adiabatic affinity within 0.05 eV (about 0.5% of an ionisation energy), and in 1 a value changed by over 0.2 eV or only one search found the ion. Of 57 with a transition metal, 54 kept their ionisation energies and adiabatic affinity within 0.05 eV (about 0.5% of an ionisation energy), and in none a value changed by over 0.2 eV or only one search found the ion.", "check_in_a_second_code": "Psi4 1.11 repeated ωB97M-V's single points for 56 small molecules drawn at random, from its own first guess and with no search for the electronic state. Of 99 adiabatic ionisation energies and affinities, 88 agree within 0.02 eV (about 0.2% of an ionisation energy, or 1% of an affinity), and 9 differ by over 0.1 eV. In 8 of those Psi4's total energies are the higher, as they would be if it stopped in a higher state. The median difference is 0.3 meV. ", "doubts": ["Some of these results are doubtful; see the notes after them."], "ionisation": {"vertical_ionisation_energy": {"eV": {"ωB97M-V": 9.35, "PBE0-D3(BJ)": 9.11, "r²SCAN-D4": 8.75, "B2GP-PLYP-D3(BJ)": 8.78, "CCSD(T)": 8.95}, "agreement": "They agree on its sign, and span 0.60 eV (6% of ωB97M-V's).", "of_which_eV": {"spin–orbit": -0.01}}, "adiabatic_ionisation_energy": {"eV": {"ωB97M-V": 9.09, "PBE0-D3(BJ)": 8.87, "r²SCAN-D4": 8.56, "B2GP-PLYP-D3(BJ)": 8.6, "CCSD(T)": 8.73}, "agreement": "They agree on its sign, and span 0.53 eV (6% of ωB97M-V's).", "of_which_eV": {"zero-point": 0.02, "spin–orbit": 0.0}}, "the_ion's_relaxation_from_the_neutral's_structure_in_ωB97M-V_eV": -0.28, "the_orbital_that_is_emptied_in_ωB97M-V": {"percent_on": {"Ti 3d": 80, "Ti 4s": 10, "beyond the free atoms' filled and partly filled shells": 6}, "rms_radius_Å": 1.1, "without_that_electron_it_is_a": "singlet"}}, "attachment": {"vertical_electron_affinity": {"eV": {"ωB97M-V": 1.81, "PBE0-D3(BJ)": 1.74, "r²SCAN-D4": 1.56, "B2GP-PLYP-D3(BJ)": 1.65, "CCSD(T)": 1.68}, "agreement": "They agree on its sign, and span 0.25 eV (14% of ωB97M-V's).", "of_which_eV": {"spin–orbit": 0.0}}, "adiabatic_electron_affinity": {"eV": {"ωB97M-V": 2.28, "PBE0-D3(BJ)": 2.12, "r²SCAN-D4": 1.92, "B2GP-PLYP-D3(BJ)": 2.07, "CCSD(T)": 2.05}, "agreement": "They agree on its sign, and span 0.36 eV (16% of ωB97M-V's).", "of_which_eV": {"zero-point": 0.02, "spin–orbit": 0.0}}, "anion's_vertical_detachment_energy": {"eV": {"ωB97M-V": 2.72, "PBE0-D3(BJ)": 2.57, "r²SCAN-D4": 2.35, "B2GP-PLYP-D3(BJ)": 2.52, "CCSD(T)": 2.55}, "agreement": "They agree on its sign, and span 0.37 eV (14% of ωB97M-V's).", "of_which_eV": {"spin–orbit": 0.0}}, "the_ion's_relaxation_from_the_neutral's_structure_in_ωB97M-V_eV": -0.44, "the_extra_electron's_orbital_in_the_relaxed_anion_in_ωB97M-V": {"percent_on": {"Ti 3d": 84, "Br 4p": 6, "Cl 3p": 4, "beyond the free atoms' filled and partly filled shells": 6}, "rms_radius_Å": 1.2, "without_that_electron_it_is_a": "doublet"}}, "breaking": {"a_threshold_is": "The least energy that an electron has to bring, for two parts at rest in their lowest forms. An ion can appear later than that, since no barrier or rate of breaking is calculated, and attachment happens only at the molecule's resonances, which aren't calculated either. A negative threshold means that the step gives out energy. To break a bond into neutrals or an ion pair, an electron usually has to excite the molecule first, which can take several eV more than the energy given. Only the breaks that are listed were calculated, and another, such as one within a ligand or the loss of H2 or HX, may need less.", "breaks": [{"parts": [{"species": "TiClBr", "name": "bromochlorotitanium", "spins": {"TiClBr": "triplet", "TiClBr⁺": "doublet", "TiClBr⁻": "quartet"}, "in_ωB97M-V_eV": {"adiabatic ionisation energy": 8.12, "adiabatic electron affinity": 1.32}}, {"species": "Cl", "name": "chlorine atom", "spins": {"Cl": "doublet", "Cl⁺": "triplet", "Cl⁻": "singlet"}, "in_ωB97M-V_eV": {"adiabatic ionisation energy": 12.99, "adiabatic electron affinity": 3.59}}], "thresholds": [{"bond dissociation energy at 0 K": "TiCl2Br → TiClBr + Cl", "eV": {"ωB97M-V": 4.35, "PBE0-D3(BJ)": 4.44, "r²SCAN-D4": 4.67, "B2GP-PLYP-D3(BJ)": 4.45, "CCSD(T)": 4.53}, "agreement": "They agree on its sign, and span 0.32 eV (7% of ωB97M-V's).", "of_which_eV": {"zero-point": -0.05, "spin–orbit": -0.04}}, {"dissociative ionisation": "e⁻ + TiCl2Br → TiClBr⁺ + Cl + 2 e⁻", "eV": {"ωB97M-V": 12.47, "PBE0-D3(BJ)": 12.45, "r²SCAN-D4": 12.54, "B2GP-PLYP-D3(BJ)": 12.49, "CCSD(T)": 12.58}, "agreement": "They agree on its sign, and span 0.13 eV (1% of ωB97M-V's).", "of_which_eV": {"zero-point": -0.03, "spin–orbit": -0.04}, "dissociation_energy_of_TiCl2Br⁺_into_these_in_ωB97M-V_eV": 3.38}, {"dissociative ionisation": "e⁻ + TiCl2Br → TiClBr + Cl⁺ + 2 e⁻", "eV": {"ωB97M-V": 17.34, "PBE0-D3(BJ)": 17.41, "r²SCAN-D4": 17.7, "B2GP-PLYP-D3(BJ)": 17.34, "CCSD(T)": 17.43}, "agreement": "They agree on its sign, and span 0.36 eV (2% of ωB97M-V's).", "of_which_eV": {"zero-point": -0.05, "spin–orbit": -0.01}, "dissociation_energy_of_TiCl2Br⁺_into_these_in_ωB97M-V_eV": 8.24}, {"dissociative attachment": "e⁻ + TiCl2Br → TiClBr⁻ + Cl", "eV": {"ωB97M-V": 3.03, "PBE0-D3(BJ)": 3.02, "r²SCAN-D4": 3.22, "B2GP-PLYP-D3(BJ)": 3.18, "CCSD(T)": 3.31}, "agreement": "They agree on its sign, and span 0.29 eV (10% of ωB97M-V's).", "of_which_eV": {"zero-point": -0.06, "spin–orbit": -0.04}, "dissociation_energy_of_TiCl2Br⁻_into_these_in_ωB97M-V_eV": 5.31}, {"dissociative attachment": "e⁻ + TiCl2Br → TiClBr + Cl⁻", "eV": {"ωB97M-V": 0.76, "PBE0-D3(BJ)": 0.92, "r²SCAN-D4": 1.1, "B2GP-PLYP-D3(BJ)": 0.94, "CCSD(T)": 1.01}, "agreement": "They agree on its sign, and span 0.34 eV (45% of ωB97M-V's).", "of_which_eV": {"zero-point": -0.05, "spin–orbit": 0.0}, "dissociation_energy_of_TiCl2Br⁻_into_these_in_ωB97M-V_eV": 3.04}, {"ion pair": "e⁻ + TiCl2Br → TiClBr⁺ + Cl⁻ + e⁻", "eV": {"ωB97M-V": 8.89, "PBE0-D3(BJ)": 8.93, "r²SCAN-D4": 8.97, "B2GP-PLYP-D3(BJ)": 8.98, "CCSD(T)": 9.05}, "agreement": "They agree on its sign, and span 0.16 eV (2% of ωB97M-V's).", "of_which_eV": {"zero-point": -0.03, "spin–orbit": 0.0}}]}, {"parts": [{"species": "TiCl2", "name": "titanium dichloride", "spins": {"TiCl2": "triplet"}, "notes": ["Its ions weren't calculated here."]}, {"species": "Br", "name": "bromine atom", "spins": {"Br": "doublet", "Br⁺": "triplet", "Br⁻": "singlet"}, "in_ωB97M-V_eV": {"adiabatic ionisation energy": 11.71, "adiabatic electron affinity": 3.23}}], "thresholds": [{"bond dissociation energy at 0 K": "TiCl2Br → TiCl2 + Br", "eV": {"ωB97M-V": 3.63, "PBE0-D3(BJ)": 3.81, "r²SCAN-D4": 4.05, "B2GP-PLYP-D3(BJ)": 3.83, "CCSD(T)": 3.88}, "agreement": "They agree on its sign, and span 0.42 eV (12% of ωB97M-V's).", "of_which_eV": {"zero-point": -0.04, "spin–orbit": -0.15}}, {"dissociative ionisation": "e⁻ + TiCl2Br → TiCl2 + Br⁺ + 2 e⁻", "eV": {"ωB97M-V": 15.34, "PBE0-D3(BJ)": 15.56, "r²SCAN-D4": 15.87, "B2GP-PLYP-D3(BJ)": 15.5, "CCSD(T)": 15.55}, "agreement": "They agree on its sign, and span 0.53 eV (3% of ωB97M-V's).", "of_which_eV": {"zero-point": -0.04, "spin–orbit": -0.2}, "dissociation_energy_of_TiCl2Br⁺_into_these_in_ωB97M-V_eV": 6.24}, {"dissociative attachment": "e⁻ + TiCl2Br → TiCl2 + Br⁻", "eV": {"ωB97M-V": 0.4, "PBE0-D3(BJ)": 0.55, "r²SCAN-D4": 0.73, "B2GP-PLYP-D3(BJ)": 0.6, "CCSD(T)": 0.62}, "agreement": "They agree on its sign, and span 0.33 eV (82% of ωB97M-V's).", "of_which_eV": {"zero-point": -0.04, "spin–orbit": 0.0}, "dissociation_energy_of_TiCl2Br⁻_into_these_in_ωB97M-V_eV": 2.68}]}], "notes": ["Some or all of the channels that give an ion of TiCl2 are missing here, and they may need much less than those given."]}, "structures": [{"species": "TiCl2Br", "spin": "doublet", "⟨S²⟩_in_ωB97M-V": 0.75, "in_ωB97X-D3(BJ)": {"parts": [{"part": "Ti", "count": 1, "Hirshfeld_charge_e": 0.46, "Hirshfeld_spin": 1.0}, {"part": "Cl", "count": 2, "distances_Å": {"Ti–Cl": 2.188}, "Hirshfeld_charge_e": -0.16, "Hirshfeld_spin": 0.0}, {"part": "Br", "count": 1, "distances_Å": {"Ti–Br": 2.337}, "Hirshfeld_charge_e": -0.14, "Hirshfeld_spin": 0.0}], "angles_degrees": {"Br–Ti–Cl": [120], "Cl–Ti–Cl": [120]}, "zero_point_energy_eV": 0.096, "harmonic_wavenumbers_cm⁻¹": "80 82 94 310 468 512", "atoms_Å": "Ti 0.000 0.000 0.000; Cl -2.085 -0.664 -0.022; Cl 1.174 -0.114 1.843; Br 0.977 0.834 -1.953"}}, {"species": "TiCl2Br⁺", "spin": "singlet", "spins_relaxed": ["singlet", "triplet"], "starts_relaxed": {"by the learned potential": 24, "by DFT": 9}, "in_ωB97X-D3(BJ)": {"parts": [{"part": "Ti", "count": 1, "Hirshfeld_charge_e": 0.76}, {"part": "Cl", "count": 2, "distances_Å": {"Ti–Cl": 2.097}, "Hirshfeld_charge_e": 0.06}, {"part": "Br", "count": 1, "distances_Å": {"Ti–Br": 2.235}, "Hirshfeld_charge_e": 0.13}], "angles_degrees": {"Br–Ti–Cl": [112], "Cl–Ti–Cl": [113]}, "zero_point_energy_eV": 0.116, "harmonic_wavenumbers_cm⁻¹": "94 113 126 404 546 588", "atoms_Å": "Ti 0.000 0.000 0.000; Cl -1.692 -1.232 -0.127; Cl 1.321 -0.588 1.519; Br 1.024 0.237 -1.973"}}, {"species": "TiCl2Br⁻", "spin": "triplet", "⟨S²⟩_in_ωB97M-V": 2.0, "spins_relaxed": ["singlet", "triplet"], "electronic_energies_of_other_low_spins_over_this_one_eV": {"singlet": {"ωB97M-V": 0.28, "PBE0-D3(BJ)": 0.3, "r²SCAN-D4": 0.26, "B2GP-PLYP-D3(BJ)": 0.32, "note": "This is a mixture of spins (⟨S²⟩ is 0.89 in ωB97M-V), so the pure singlet's gap may differ much. It's probably about twice as large."}}, "starts_relaxed": {"by the learned potential": 40, "by DFT": 16}, "in_ωB97X-D3(BJ)": {"parts": [{"part": "Ti", "count": 1, "Hirshfeld_charge_e": 0.15, "Hirshfeld_spin": 1.88}, {"part": "Cl", "count": 1, "distances_Å": {"Ti–Cl": 2.34}, "Hirshfeld_charge_e": -0.39, "Hirshfeld_spin": 0.04}, {"part": "Cl", "count": 1, "distances_Å": {"Ti–Cl": 2.327}, "Hirshfeld_charge_e": -0.36, "Hirshfeld_spin": 0.02}, {"part": "Br", "count": 1, "distances_Å": {"Ti–Br": 2.506}, "Hirshfeld_charge_e": -0.4, "Hirshfeld_spin": 0.06}], "angles_degrees": {"Br–Ti–Cl": [113, 123], "Cl–Ti–Cl": [125]}, "zero_point_energy_eV": 0.074, "harmonic_wavenumbers_cm⁻¹": "66 80 94 234 332 392", "atoms_Å": "Ti 0.000 0.000 0.000; Cl -2.233 -0.682 -0.164; Cl 1.293 -0.164 1.927; Br 0.890 0.919 -2.155"}}], "notes_on_the_results": {"doubts": ["ωB97M-V is 0.41 eV from CCSD(T) for the vertical ionisation energy (and over 0.35 eV for the adiabatic ionisation energy), so the main value is unsure.", "CCSD(T) is unsure, since its triples move it by 0.86 eV for the vertical ionisation energy (and over 0.6 eV for the adiabatic ionisation energy).", "The methods disagree on the spin of TiClBr⁻: the doublet is lower in ωB97M-V, by up to 0.13 eV. The relaxed TiClBr⁻ is taken as the quartet in every method.", "The methods disagree on the spin of TiClBr⁻: in CCSD(T) the doublet, at the neutral's structure, is 0.15 eV below the relaxed quartet that is given, in electronic energy."]}, "run_times": ["ωB97X-D3(BJ) relaxations of a neutral species, with its vibrations, and its single points in four functionals and with spin–orbit coupling, and its ions at that structure, its Hartree–Fock orbitals and its dipole in small fields, in PySCF, 4 runs (1 to 4 atoms): 18 to 738 s each on 4 vCPUs (AMD EPYC).", "CCSD(T) in a quadruple-zeta basis, in PySCF, 6 runs (4 atoms): 193 to 1,336 s each on 16 vCPUs (AMD EPYC).", "search over the ions' shapes, conformers and spins, with the learned potential OrbMol-v2, 2 runs (3 to 4 atoms): 17 s each on 4 vCPUs (AMD EPYC).", "ωB97X-D3(BJ) relaxations of a cation, with its vibrations, and its single points in four functionals and with spin–orbit coupling, in PySCF, 4 runs (1 to 4 atoms): 14 to 829 s each on 4 vCPUs (AMD EPYC, Intel Xeon).", "ωB97X-D3(BJ) relaxations of an anion, with its vibrations, and its single points in four functionals and with spin–orbit coupling, in PySCF, 4 runs (1 to 4 atoms): 13 to 1,499 s each on 4 vCPUs (AMD EPYC).", "search over shapes, conformers and spins, with the learned potential OrbMol-v2 (3 atoms): 12 s on 4 vCPUs (AMD EPYC).", "CCSD(T) in a quadruple-zeta basis, in PySCF, 4 runs (3 atoms): 235 to 714 s each on 8 vCPUs (AMD EPYC, Intel Xeon).", "CCSD(T) in a quadruple-zeta basis, in PySCF, 6 runs (1 atoms): 6 to 16 s each on 4 vCPUs (AMD EPYC).", "ωB97X-D3(BJ) relaxations of a neutral species, with its vibrations, and its single points in four functionals and with spin–orbit coupling, in PySCF (3 atoms): 227 s on 4 vCPUs (AMD EPYC)."]}